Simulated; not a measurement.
{"formula": "BaNiIrAs2", "space_group": "I-4m2", "property": "electric field gradients and quadrupole couplings", "method": {"name": "r²SCAN", "program": "our DFT code", "known_error": "In our tests on 74 crystals, none a known magnet or with a U, 83 quadrupole couplings lay typically 10% from the measured ones, but small ones can be far off, and in four salts with nearly degenerate d orbitals Fe's Mössbauer splittings were mostly 1.6 to 3 times too large."}, "notes": ["The gradients are for atoms at rest. Vzz is the tensor's principal value of largest size. A coupling is the size of eQVzz/h, for the isotope's tabulated quadrupole moment Q (Stone, IAEA, INDC(NDS)-0833, 2021). The gradients are calculated with harder PAW data than usual, which can change the gradients at elements other than Ir by about a tenth.", "Spin–orbit coupling is left out, which can move the gradients at and beside Ir. In our tests it moved some heavy elements' by next to nothing, and Bi's in Bi₂Se₃ by over half.", "The gradient at Ni and Ir is less sure than the known error says. In our repeats of gradients over 0.3 × 10²¹ V/m² that passed our other checks, our DFT code's and VASP's sizes differed by over a quarter at 17 of 48 sites of Ni and 12 of 44 of Ir, against 4% of all others.", "The gradients are those of the magnetic state, whose order, uneven filling of the orbitals or slight distortion can give a site a gradient or an asymmetry that the structure's symmetry forbids. Where it makes a site's atoms differ, the largest is given. An NQR line leaves out the hyperfine field of that order, which would split it.", "The remaining notes are on the crystal's structure and ground state.", "r²SCAN can give a metal moments that are too large, or that the real one lacks, and can choose the wrong order."], "caution": "Some of these results are doubtful; see the notes after them.", "values": {"sites": {"Ba": {"Vzz_1e21_V_per_m2": -7.69, "asymmetry": 0.0, "isotope": "137Ba", "quadrupole_coupling_size_MHz": 43.9, "highest_NQR_line_MHz": 21.9}, "Ni": {"Vzz_1e21_V_per_m2": -2.61, "asymmetry": 0.0, "isotope": "61Ni", "quadrupole_coupling_size_MHz": 10.2, "highest_NQR_line_MHz": 5.11}, "As": {"Vzz_1e21_V_per_m2": -1.92, "asymmetry": 0.47, "isotope": "75As", "quadrupole_coupling_size_MHz": 14.4, "highest_NQR_line_MHz": 7.47}}}, "structure": {"cell": {"a": 4.009, "c": 12.96}, "sites": [["Ba", "2a", 0, 0, 0], ["Ni", "2c", 0, 0.5, 0.25], ["Ir", "2d", 0, 0.5, 0.75], ["As", "4e", 0, 0, 0.3543]], "relaxed_in": "r²SCAN", "starting_structure": "a calculated one from the Alexandria database"}, "ground_state": {"method": "r²SCAN", "program": "our DFT code", "energy_above_hull_meV_per_atom": 43, "magnetic_order": "antiferromagnetic", "kind_of_order_is_decided_in_this_method": false}, "notes_on_the_results": {"notes": ["At Ir, a coarser mesh of k-points changes the gradient by 5%.", "By Löwdin's projections, Ir's d orbitals hold 8.08 electrons, and dxy + dx²−y² − (dxz + dyz)/2 − dz² is −0.11, with z along the axis of Vzz. These counts move charge from anions to cations, so they compare only between sites with like neighbours, and to about 0.03 electron. A positive imbalance makes Vzz more positive, but uneven p orbitals, which aren't counted, often outweigh it.", "At Ba, Ni and As, a coarser mesh of k-points may change the gradient by up to a quarter, or by 0.04 × 10²¹ V/m² where it is small.", "The remaining notes are on the crystal's structure and ground state.", "The magnetic order is undecided, since the lowest states are too close to rank with confidence."]}, "run_times": {"this_property": ["Our DFT code, r²SCAN single point with electric field gradients, 2 runs (10 atoms, spin-polarised, 800 eV cutoff): 1.7 min (968 k-points) and 2.3 min (1,936 k-points) on 16 vCPUs (AMD EPYC).", "Our DFT code, r²SCAN single point (10 atoms, 512 k-points, spin-polarised): 37 s on 16 vCPUs (AMD EPYC).", "Together these used 74 vCPU-minutes."]}}